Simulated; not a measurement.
{"material": "Hf0.5Zr0.5O2 with Al on 6.25% of the cation sites and compensating vacancies on 1.56% of the O sites, as a (001) film at 0% biaxial strain", "series": ["Fluorite oxides with 2 Al on cation sites and 1 anion vacancy, in a cell of 32 formula units, as a (001) film at 0% strain: the host changes", "Hf0.5Zr0.5O2 with 2 X on cation sites and 1 anion vacancy, in a cell of 32 formula units, as a (001) film at 0% strain: the element X changes", "Hf0.5Zr0.5O2 with 2n Al on cation sites and n anion vacancies, in a cell of 32 formula units, as a (001) film at 0% strain: the number n changes", "Hf0.5Zr0.5O2 with 2 Al on cation sites and 1 anion vacancy, in a cell of 32 formula units, as a (001) film: the strain changes"], "method": "Plane-wave PAW DFT in our DFT code, with static nuclei, in a neutral periodic cell of 32 formula units, Hf15Zr15Al2O63. Structures were searched with the learned potential PET-MAD, which also proposed the steps, and relaxed on r²SCAN+rVV10's forces at the k-point (¼, ¼, ¼). Values in r²SCAN, PBEsol and LDA are each relaxed again in that functional, on its own lattice, and HSE06's are single points on the r²SCAN+rVV10 structures. Energies, gaps and charges are taken on four k-points that include Γ, after a search for lower electronic states, which also tries spin in the main method, and in the others if the gap is narrow. A gap is between the last filled and the first empty level there, a defect's included. The smooth cutoff is centred at 570 eV, or 510 eV in HSE06. The film is a bulk cell with no surfaces, whose plane is held at this strain from the same composition's stress-free polar phase (positive is tensile). It can stretch and shear out of that plane. The polar phase's long axis is a, its polar and spacer layers alternate along b, and its polar axis is c. Space groups are those of the pure oxides. Each phase was tested for a plateau by relaxing its atoms further, towards 0.001 eV/Å, and then its cell if they moved, and any fall of over 0.5 meV per formula unit was kept. The cations are in one fixed quasi-random arrangement. Coordinations are Hoppe's effective ones, with their weighted bond lengths. PET-MAD tried each compensating vacancy or guest anion on each site in turn, separately in each stress-free phase. The search for the tetragonal phase leans against forms in which Hf and Zr lose their eighth bond, and of two searches for a sevenfold phase, one that keeps it whole is preferred to one that half collapses. Each rival phase is clamped to the same plane, in the lowest of the orientations that fit it best. The polar phase has the film's named orientation, and is listed again in its own lowest one, which is the fair match for its rivals. Lattices are in the first one's axes. The orientations that are tried follow the pure phase's shape and symmetry, so with dopants or vacancies an untried one can lie lower. The other methods keep the main one's orientations, which needn't be their lowest, as the functionals differ in how far they favour a denser one. A phase that wasn't found may last in an orientation that fits less well. Two cells' levels are lined up by the mean electrostatic potential at their O atoms. There is no vibrational, surface or interface energy.", "known_errors": ["The checks against measurements give mean differences, for r²SCAN+rVV10 unless another method is named. Our marks were set beforehand. A value's is in brackets, and changes between compositions or stresses have to be within 50% of their size, with 80% going the right way.", "The polar phase's lattice constants, against measured ones of HfO2 with Ce, Y or Zr and of ZrO2: 0.6% off on 16 values (mark 1%). This met our marks.", "The HSE06 gap, against a film of Hf0.5Zr0.5O2: 6% too high on 1 value (mark 10%). This met our marks.", "The tetragonal phase's energy over the monoclinic's at 0 K, against the heats of that change in hot HfO2 and ZrO2: 28% too high on 2 values (mark 30%); the change is 98% off. This missed our marks.", "Whether the dopants with which one lab found a high remanent polarisation (Y, La, Sr, Ba, Nd, Sm and Er) favour polar over monoclinic HfO2, at 6.25%, more than those with a low one (Al, Ga, In, Mg, Co and Ni): 42 of 42 pairs go the right way. This met our marks. The order within either group wasn't tested.", "Which way HfO2's phases move with more Y, Sr, Ba, Mg or Ce, against experiment: 5 of 6 go the right way. This met our marks. The wrong one is Mg's.", "Other dopants weren't checked, nor the effects of vacancies or strain.", "VASP's r²SCAN+rVV10 differs by 6% on 23 energies (of 36 meV per formula unit on average).", "In undoped crystals, on 33 energies (of 47 meV per formula unit on average), the differences from the RPA are 6% for r²SCAN+rVV10, 33% for r²SCAN, 13% for PBEsol, 35% for LDA and 50% for HSE06.", "A doped cell's stress-free phases are searched twice, the second time harder. So a lower form may remain.", "Another quasi-random arrangement of the dopants changed 84 energies between phases by 24% on average, and 28 meV per formula unit at most."], "doubts": ["Some of these results are doubtful; see the notes after them."], "energy_over_the_polar_phase_meV_per_formula_unit": {"monoclinic (P2₁/c)": {"r²SCAN+rVV10": -23.6, "r²SCAN": -36.6, "PBEsol": -41.0, "LDA": -29.9, "HSE06": -46.5, "methods_agree_on_the_sign": "yes"}, "antipolar orthorhombic (Pbca)": {"r²SCAN+rVV10": 1.0, "r²SCAN": 6.6, "PBEsol": 1.6, "LDA": -1.2, "HSE06": 10.4, "methods_agree_on_the_sign": "too close to tell"}, "tetragonal (P4₂/nmc)": {"r²SCAN+rVV10": 13.8, "r²SCAN": 11.8, "PBEsol": 13.0, "LDA": 9.5, "HSE06": 13.2, "methods_agree_on_the_sign": "yes"}, "best-oriented polar": {"r²SCAN+rVV10": 0.0, "r²SCAN": 0.0, "PBEsol": 0.0, "LDA": 0.0, "HSE06": 0.0, "methods_agree_on_the_sign": "too close to tell"}}, "lowest_of_these": {"r²SCAN+rVV10": "monoclinic", "r²SCAN": "monoclinic", "PBEsol": "monoclinic", "LDA": "monoclinic", "HSE06": "monoclinic"}, "changes": {"from": "Hf0.5Zr0.5O2 with Al on 6.25% of the cation sites and compensating vacancies on 1.56% of the O sites, stress-free", "the monoclinic (P2₁/c) phase's energy over that of the polar phase in the film's named orientation, in meV per formula unit": {"r²SCAN+rVV10": 9.7, "r²SCAN": 13.4, "PBEsol": 9.6, "LDA": 7.5, "HSE06": 15.8, "methods_agree_on_the_sign": "yes"}, "the antipolar orthorhombic (Pbca) phase's energy over that of the polar phase in the film's named orientation, in meV per formula unit": {"r²SCAN+rVV10": 1.3, "r²SCAN": 2.3, "PBEsol": 1.0, "LDA": 0.4, "HSE06": 2.4, "methods_agree_on_the_sign": "too close to tell"}, "the tetragonal (P4₂/nmc) phase's energy over that of the polar phase in the film's named orientation, in meV per formula unit": {"r²SCAN+rVV10": 0.0, "r²SCAN": -2.1, "PBEsol": -2.1, "LDA": 4.0, "HSE06": -3.4, "methods_agree_on_the_sign": "no", "note": "The other case's record lists a doubt on this."}, "the polar phase's gap, in eV": {"r²SCAN+rVV10": 0.0, "r²SCAN": 0.0, "PBEsol": 0.0, "LDA": 0.0, "HSE06": 0.0, "methods_agree_on_the_sign": "too close to tell"}, "the polar phase's last filled and first empty levels, in eV": {"HSE06": [0.0, 0.0]}}, "phases": {"polar orthorhombic (Pca2₁)": {"search": "PET-MAD relaxed 17 starts, of which 17 kept this phase, and r²SCAN+rVV10 refined 1.", "r²SCAN+rVV10": {"a_b_c_A": [5.24, 5.019, 5.052], "angles_deg": [90.3, 90.2, 90.0], "volume_per_cation_site_A3": 33.21, "by_element": {"Al": {"coordination": 5.0, "bond_A": 1.901, "bader_charge_e": 2.59}, "Hf": {"coordination": 6.6, "bond_A": 2.126, "bader_charge_e": 2.73}, "Zr": {"coordination": 6.5, "bond_A": 2.135, "bader_charge_e": 2.69}, "O": {"coordination": 3.3, "bond_A": 2.113, "bader_charge_e": -1.37}}, "mean_anion_shifts_from_fluorite_A": {"tetragonal_along_a": 0.353, "polar_along_c": 0.236, "antipolar_along_c": 0.246}, "mean_stress_in_the_plane_GPa": 0.0, "rms_shift_from_the_pure_phase_A": 0.16}, "r²SCAN": {"a_b_c_A": [5.261, 5.03, 5.065], "angles_deg": [90.3, 90.1, 90.0]}, "PBEsol": {"a_b_c_A": [5.23, 5.014, 5.045], "angles_deg": [90.3, 90.3, 90.0]}, "LDA": {"a_b_c_A": [5.179, 4.977, 5.003], "angles_deg": [90.2, 90.5, 90.0]}, "gap_eV": {"r²SCAN+rVV10": 4.05, "r²SCAN": 4.07, "PBEsol": 3.6, "LDA": 3.61, "HSE06": 5.17}, "lowest_sites_found": [{"what": "anion vacancy", "bonded_sites": ["Al", "Zr", "Zr"], "nearest_dopant_A": 2.1}]}, "monoclinic (P2₁/c)": {"search": "PET-MAD relaxed 20 starts, of which 20 kept this phase, and r²SCAN+rVV10 refined 4.", "r²SCAN+rVV10": {"a_b_c_A": [5.24, 5.019, 5.258], "angles_deg": [98.6, 90.5, 90.0], "volume_per_cation_site_A3": 34.18, "by_element": {"Al": {"coordination": 5.2, "bond_A": 1.926, "bader_charge_e": 2.59}, "Hf": {"coordination": 6.6, "bond_A": 2.122, "bader_charge_e": 2.72}, "Zr": {"coordination": 6.5, "bond_A": 2.13, "bader_charge_e": 2.68}, "O": {"coordination": 3.3, "bond_A": 2.112, "bader_charge_e": -1.37}}, "mean_stress_in_the_plane_GPa": -0.2}, "r²SCAN": {"a_b_c_A": [5.261, 5.03, 5.286], "angles_deg": [98.8, 90.5, 90.0]}, "PBEsol": {"a_b_c_A": [5.23, 5.014, 5.264], "angles_deg": [98.9, 90.4, 90.0]}, "LDA": {"a_b_c_A": [5.179, 4.977, 5.214], "angles_deg": [98.8, 90.4, 90.0]}, "gap_eV": {"r²SCAN+rVV10": 4.29, "r²SCAN": 4.29, "PBEsol": 3.73, "LDA": 3.72, "HSE06": 5.39}, "last_filled_and_first_empty_levels'_shifts_from_the_polar_phase_eV": {"HSE06": [-0.02, 0.19]}, "lowest_sites_found": [{"what": "anion vacancy", "bonded_sites": ["Al", "Hf", "Zr"], "nearest_dopant_A": 2.1}]}, "antipolar orthorhombic (Pbca)": {"search": "PET-MAD relaxed 18 starts, of which 18 kept this phase, and r²SCAN+rVV10 refined 2.", "r²SCAN+rVV10": {"a_b_c_A": [5.24, 5.019, 5.0], "angles_deg": [90.5, 90.4, 90.0], "volume_per_cation_site_A3": 32.87, "by_element": {"Al": {"coordination": 4.9, "bond_A": 1.906, "bader_charge_e": 2.59}, "Hf": {"coordination": 6.8, "bond_A": 2.13, "bader_charge_e": 2.73}, "Zr": {"coordination": 6.6, "bond_A": 2.14, "bader_charge_e": 2.68}, "O": {"coordination": 3.3, "bond_A": 2.116, "bader_charge_e": -1.37}}, "mean_stress_in_the_plane_GPa": -0.4}, "r²SCAN": {"a_b_c_A": [5.261, 5.03, 5.01], "angles_deg": [90.5, 90.4, 90.0]}, "PBEsol": {"a_b_c_A": [5.23, 5.014, 4.995], "angles_deg": [90.4, 90.5, 90.0]}, "LDA": {"a_b_c_A": [5.179, 4.977, 4.959], "angles_deg": [90.5, 90.5, 90.0]}, "gap_eV": {"r²SCAN+rVV10": 4.17, "r²SCAN": 4.2, "PBEsol": 3.67, "LDA": 3.65, "HSE06": 5.31}, "last_filled_and_first_empty_levels'_shifts_from_the_polar_phase_eV": {"HSE06": [0.0, 0.14]}, "lowest_sites_found": [{"what": "anion vacancy", "bonded_sites": ["Al", "Zr", "Zr"], "nearest_dopant_A": 2.1}]}, "tetragonal (P4₂/nmc)": {"search": "PET-MAD relaxed 17 starts, of which 17 kept this phase, and r²SCAN+rVV10 refined 3.", "r²SCAN+rVV10": {"a_b_c_A": [5.24, 5.019, 5.062], "angles_deg": [89.4, 88.1, 90.0], "volume_per_cation_site_A3": 33.26, "by_element": {"Al": {"coordination": 4.0, "bond_A": 1.806, "bader_charge_e": 2.59}, "Hf": {"coordination": 6.1, "bond_A": 2.108, "bader_charge_e": 2.72}, "Zr": {"coordination": 6.7, "bond_A": 2.152, "bader_charge_e": 2.7}, "O": {"coordination": 3.1, "bond_A": 2.104, "bader_charge_e": -1.37}}, "mean_stress_in_the_plane_GPa": -0.2, "rms_shift_from_the_pure_phase_A": 0.25, "share_of_Hf_and_Zr_with_eight_bonds_of_those_that_vacancies_allow": 0.5}, "r²SCAN": {"a_b_c_A": [5.261, 5.03, 5.089], "angles_deg": [89.1, 87.9, 90.0]}, "PBEsol": {"a_b_c_A": [5.23, 5.014, 5.072], "angles_deg": [88.9, 87.9, 90.0]}, "LDA": {"a_b_c_A": [5.179, 4.977, 5.012], "angles_deg": [89.4, 88.2, 90.0]}, "gap_eV": {"r²SCAN+rVV10": 4.5, "r²SCAN": 4.54, "PBEsol": 4.02, "LDA": 4.03, "HSE06": 5.64}, "last_filled_and_first_empty_levels'_shifts_from_the_polar_phase_eV": {"HSE06": [-0.11, 0.36]}, "lowest_sites_found": [{"what": "anion vacancy", "bonded_sites": ["Al", "Hf", "Hf", "Hf"], "nearest_dopant_A": 2.4}]}, "best-oriented polar": {"search": "PET-MAD relaxed 18 starts, of which 18 kept this phase, and r²SCAN+rVV10 refined 2.", "r²SCAN+rVV10": {"a_b_c_A": [5.24, 5.019, 5.052], "angles_deg": [90.3, 90.2, 90.0], "volume_per_cation_site_A3": 33.21, "by_element": {"Al": {"coordination": 5.0, "bond_A": 1.901, "bader_charge_e": 2.59}, "Hf": {"coordination": 6.6, "bond_A": 2.126, "bader_charge_e": 2.73}, "Zr": {"coordination": 6.5, "bond_A": 2.135, "bader_charge_e": 2.69}, "O": {"coordination": 3.3, "bond_A": 2.113, "bader_charge_e": -1.37}}, "mean_stress_in_the_plane_GPa": 0.0}, "r²SCAN": {"a_b_c_A": [5.261, 5.03, 5.065], "angles_deg": [90.3, 90.1, 90.0]}, "PBEsol": {"a_b_c_A": [5.23, 5.014, 5.045], "angles_deg": [90.3, 90.3, 90.0]}, "LDA": {"a_b_c_A": [5.179, 4.977, 5.003], "angles_deg": [90.2, 90.5, 90.0]}, "gap_eV": {"r²SCAN+rVV10": 4.05, "r²SCAN": 4.07, "PBEsol": 3.6, "LDA": 3.61, "HSE06": 5.17}, "last_filled_and_first_empty_levels'_shifts_from_the_polar_phase_eV": {"HSE06": [0.0, 0.0]}}, "non-polar orthorhombic (Pbcn)": {"not_found": "It wasn't found without stress, so it wasn't tried as a film."}}, "r²SCAN+rVV10_structure_of_the_polar_phase": {"cell_A": [[10.48, 0.0, 0.0], [0.0, 10.038, 0.0], [-0.043, -0.046, 10.103]], "fractional_positions": {"Al": "0.9996 0.0025 0.0078; 0.2178 0.4958 0.2700", "Hf": "0.0154 0.0070 0.5006; 0.9846 0.2319 0.7584; 0.0128 0.5043 0.5020; 0.9968 0.7468 0.2488; 0.2648 0.2423 0.4994; 0.2622 0.7328 0.4866; 0.4852 0.2512 0.2526; 0.4814 0.2474 0.7517; 0.5254 0.5116 0.9952; 0.5146 0.5083 0.4948; 0.4900 0.7420 0.2496; 0.7297 0.0091 0.7486; 0.7645 0.2418 0.9983; 0.7672 0.2403 0.4996; 0.7721 0.7482 0.9987", "Zr": "0.9873 0.2387 0.2459; 0.0216 0.5079 0.0050; 0.9828 0.7463 0.7497; 0.2345 0.0096 0.2446; 0.2422 0.0103 0.7457; 0.2654 0.2565 0.0169; 0.2322 0.5090 0.7448; 0.2718 0.7272 0.0138; 0.5083 0.0112 0.9978; 0.5139 0.0087 0.4958; 0.4779 0.7420 0.7421; 0.7357 0.0097 0.2441; 0.7416 0.5075 0.2496; 0.7360 0.5099 0.7456; 0.7649 0.7421 0.4959", "O": "0.1365 0.1468 0.1300; 0.1154 0.1395 0.3799; 0.1368 0.1462 0.6314; 0.0988 0.0883 0.8834; 0.0731 0.4060 0.1827; 0.1816 0.4066 0.4293; 0.0638 0.4058 0.6812; 0.1819 0.4072 0.9204; 0.1559 0.6243 0.1383; 0.1121 0.6333 0.3748; 0.1323 0.6433 0.6236; 0.1195 0.6579 0.8830; 0.0834 0.8949 0.1316; 0.1713 0.8950 0.4049; 0.0733 0.9059 0.6723; 0.3876 0.1169 0.1286; 0.3637 0.1049 0.3760; 0.3841 0.1072 0.6273; 0.3525 0.1223 0.8781; 0.3179 0.3602 0.1885; 0.4344 0.3363 0.4343; 0.3169 0.3433 0.6759; 0.4355 0.3469 0.9310; 0.4088 0.6251 0.1091; 0.3570 0.5976 0.3571; 0.3813 0.6061 0.6146; 0.3685 0.6062 0.8692; 0.3277 0.8491 0.1721; 0.4293 0.8365 0.4245; 0.3133 0.8423 0.6611; 0.3895 0.8667 0.9060; 0.6354 0.1464 0.1229; 0.6159 0.1459 0.3730; 0.6336 0.1456 0.6244; 0.6053 0.1432 0.8745; 0.5716 0.4117 0.1764; 0.6827 0.4087 0.4297; 0.5654 0.4127 0.6784; 0.6890 0.4109 0.9250; 0.6508 0.6435 0.1236; 0.6151 0.6414 0.3724; 0.6309 0.6454 0.6207; 0.6158 0.6514 0.8726; 0.5703 0.9070 0.1699; 0.6786 0.9078 0.4222; 0.5636 0.9099 0.6755; 0.6725 0.9073 0.9252; 0.8907 0.0987 0.1137; 0.8659 0.1045 0.3722; 0.8858 0.1037 0.6229; 0.8490 0.1172 0.8668; 0.8209 0.3385 0.1755; 0.9305 0.3397 0.4265; 0.8200 0.3390 0.6789; 0.9407 0.3362 0.9342; 0.8991 0.6138 0.1265; 0.8679 0.6077 0.3749; 0.8826 0.6068 0.6244; 0.8681 0.6104 0.8767; 0.8262 0.8436 0.1773; 0.9320 0.8438 0.4223; 0.8163 0.8437 0.6741; 0.9317 0.8593 0.9219"}}, "notes_on_the_results": {"doubts": ["The cell that is listed as tetragonal is so only on average. It has distorted with the cell's own period, and only 50% of the Hf and Zr that could have eight bonds keep them. An undistorted tetragonal phase would lie higher."]}, "run_times": ["one phase's search with PET-MAD, and its r²SCAN+rVV10 relaxations in our DFT code, 5 runs (95 atoms): 831 to 2,025 s each on 4 vCPUs (AMD EPYC).", "one phase's search with PET-MAD, and its r²SCAN+rVV10 relaxations in our DFT code, 5 runs (95 atoms): 923 to 1,705 s each on 8 vCPUs (AMD EPYC).", "tighter r²SCAN+rVV10 relaxations of the phases in our DFT code, 6 runs (95 atoms): 63 to 209 s each on 8 vCPUs (AMD EPYC, Intel Xeon).", "one phase's r²SCAN+rVV10 relaxations in our DFT code as a clamped film, with starts and steps from PET-MAD, 5 runs (95 atoms): 244 to 440 s each on 8 vCPUs (AMD EPYC, Intel Xeon).", "r²SCAN+rVV10 single points in our DFT code, with a search for lower electronic states and Bader charges (95 atoms): 3,121 s on 8 vCPUs (Intel Xeon).", "the phases, bands and saddle relaxed again in r²SCAN, in our DFT code, with steps from PET-MAD (95 atoms): 4,369 s on 8 vCPUs (AMD EPYC).", "tighter r²SCAN relaxations of the phases in our DFT code (95 atoms): 786 s on 8 vCPUs (Intel Xeon).", "r²SCAN single points in our DFT code, with a search for lower electronic states (95 atoms): 766 s on 8 vCPUs (AMD EPYC).", "the phases, bands and saddle relaxed again in PBEsol, in our DFT code, with steps from PET-MAD (95 atoms): 2,770 s on 8 vCPUs (AMD EPYC).", "tighter PBEsol relaxations of the phases in our DFT code (95 atoms): 1,013 s on 8 vCPUs (Intel Xeon).", "PBEsol single points in our DFT code, with a search for lower electronic states (95 atoms): 216 s on 8 vCPUs (AMD EPYC).", "the phases, bands and saddle relaxed again in LDA, in our DFT code, with steps from PET-MAD (95 atoms): 3,024 s on 8 vCPUs (Intel Xeon).", "tighter LDA relaxations of the phases in our DFT code (95 atoms): 228 s on 8 vCPUs (AMD EPYC).", "LDA single points in our DFT code, with a search for lower electronic states (95 atoms): 276 s on 8 vCPUs (Intel Xeon).", "HSE06 single points in our DFT code, with a search for lower electronic states (95 atoms): 2,143 s on 16 vCPUs (AMD EPYC).", "HSE06 single points in our DFT code, with a search for lower electronic states (95 atoms): 14 s on one H100."]}